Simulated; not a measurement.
{"formula": "Ba2HfTiS6", "space_group": "R-3m", "property": "band gap under pressure", "method": {"name": "r²SCAN, from cells of slightly less and more volume with the shape and atoms relaxed, at 0 K", "program": "dft", "known_error": "In our tests of r²SCAN on nine mostly stiff crystals without moments, the gap's dE/d ln V was on average 1.0 eV from the measured one and its dE/dP 7 meV per GPa, though a soft crystal's error per GPa can be many times that."}, "notes": ["The slopes leave out spin–orbit coupling, which can change them."], "caution": "Some of these results are doubtful; see the notes after them.", "structure": {"cell": {"a": 6.917, "c": 34.956}, "sites": [["Ba", "6c", 0, 0, 0.1266], ["Ba", "6c", 0, 0, 0.2915], ["Hf", "6c", 0, 0, 0.4128], ["Ti", "3a", 0, 0, 0], ["Ti", "3b", 0, 0, 0.5], ["S", "18h", 0.1625, 0.8375, 0.0399], ["S", "18h", 0.1643, 0.8357, 0.4585]], "relaxed_in": "r²SCAN", "starting_structure": "a calculated one from the Alexandria database"}, "values": {"gap_slope_with_pressure_meV_per_GPa": -38.2, "gap_slope_with_log_volume_eV": 2.33, "least_direct_gap_slope_with_log_volume_eV": 2.33, "hydrostatic_bulk_modulus_GPa": 61.1}, "ground_state": {"method": "r²SCAN", "program": "dft", "energy_above_hull_meV_per_atom": 36, "band_gap_eV": 0.21, "band_gap_with_spin_orbit_eV": 0.21, "magnetic_order": "none"}, "notes_on_the_results": {"notes": ["With 1% less and more volume (steps of 0.01 in ln V), and the shape and atoms relaxed, the pressure changes by +0.62 and −0.60 GPa, which is a bulk modulus of 61.1 GPa. Each 1% of volume changes a by 0.36% and c by 0.27%.", "The r²SCAN gap changes by −24 meV when squeezed and by +23 meV when stretched, so dE/d ln V is 2.33 eV and dE/dP is −38.2 meV per GPa.", "The gap stays direct, so the least direct gap has nearly the same slope.", "A small strain leads to a lower energy, so the structure may be unstable, and these results are for it with its symmetry kept.", "The remaining notes are on the crystal's structure and ground state.", "In r²SCAN, a gap as narrow as this crystal's is often half the real one, or less."]}, "run_times": {"this_property": ["r²SCAN relaxation in a fixed cell, 5 runs (20 atoms, 108 k-points): from 11 s (1 step) to 25 s (5 steps) on 16 vCPUs (AMD EPYC), summing to 92 s.", "r²SCAN single point with band energies, 3 runs (20 atoms, 49 k-points, bands at 35 k-points): 11 to 12 s each on 16 vCPUs (AMD EPYC), summing to 34 s.", "Together these used 34 vCPU-minutes."]}}